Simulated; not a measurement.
{"series": "A metal's adatom takes a ligand from the terrace and desorbs (the metal and its face: Co on Co(0001); the element that it takes: I; the atoms of that element that it already has: 1; its other ligands, which are O atoms: 0)", "what_changes": "the atoms of that element on the cell's terrace", "about": "These values are gathered from the members' own records, and the series may have further members that aren't given here. A pair of members is compared in the methods that have both. The methods disagree on it if two put it in opposite orders, each by more than any stated margin, and it's otherwise too close to tell if one is within that margin. Signs are counted likewise. A percentage is null where the mean size is within the margin. Agreement between methods doesn't show that they're right.", "quantities": [{"quantity": "the reaction energy of the ligand's uptake, to the lowest adsorbed product found, in eV", "methods_and_checks": ["Plane-wave PAW DFT on slabs in the DFT code, with no zero-point terms. A learned potential proposed the structures, r²SCAN+rVV10 converged them, and any other method is a single point on those. This sort of step hasn't been checked against measurements. In a related check of 14 measured bonds of H, O, Cl and I atoms to metals, r²SCAN+rVV10 overbound by a mean 12% (28% in the four with a halogen), where RPBE erred by 5%. The methods' agreement is therefore also counted without them."], "members": [{"member": "1", "note": "Its own record lists a doubt.", "r²SCAN+rVV10": -0.07, "rev-vdW-DF2": -0.12, "RPBE": -0.12}, {"member": "4", "note": "Its own record lists a doubt. One of its adsorbed product's ligands still sits in a hollow of the terrace.", "r²SCAN+rVV10": -0.53, "rev-vdW-DF2": -0.38, "RPBE": -0.41}], "agreement": {"margin": 0.03, "rev-vdW-DF2 against r²SCAN+rVV10": {"on_each_member's_sign": {"agree": 2, "disagree": 0}, "on_each_pair's_order": {"agree": 1, "disagree": 0}, "mean_difference": 0.05, "mean_absolute_difference_as_percent_of_the_mean_size": 33.3, "mean_absolute_difference_in_changes_between_members_as_percent_of_their_mean_size": 43.5}, "RPBE against r²SCAN+rVV10": {"on_each_member's_sign": {"agree": 2, "disagree": 0}, "on_each_pair's_order": {"agree": 1, "disagree": 0}, "mean_difference": 0.035, "mean_absolute_difference_as_percent_of_the_mean_size": 28.3, "mean_absolute_difference_in_changes_between_members_as_percent_of_their_mean_size": 37.0}}}, {"quantity": "the desorption energy of the lowest adsorbed product found, in eV", "methods_and_checks": ["Plane-wave PAW DFT on slabs in the DFT code, with no zero-point terms. A learned potential proposed the structures, r²SCAN+rVV10 converged them, and any other method is a single point on those. This sort of step hasn't been checked against measurements. In a related check of 14 measured bonds of H, O, Cl and I atoms to metals, r²SCAN+rVV10 overbound by a mean 12% (28% in the four with a halogen), where RPBE erred by 5%. The methods' agreement is therefore also counted without them."], "members": [{"member": "1", "note": "Its own record lists a doubt.", "r²SCAN+rVV10": 4.14, "rev-vdW-DF2": 4.15, "RPBE": 2.51}, {"member": "4", "note": "Its own record lists a doubt. One of its adsorbed product's ligands still sits in a hollow of the terrace.", "r²SCAN+rVV10": 3.23, "rev-vdW-DF2": 3.28, "RPBE": 1.59}], "agreement": {"margin": 0.03, "all methods but RPBE": {"on_each_member's_sign": {"agree": 2, "disagree": 0}, "on_each_pair's_order": {"agree": 1, "disagree": 0}}, "all methods": {"on_each_member's_sign": {"agree": 2, "disagree": 0}, "on_each_pair's_order": {"agree": 1, "disagree": 0}}, "rev-vdW-DF2 against r²SCAN+rVV10": {"on_each_member's_sign": {"agree": 2, "disagree": 0}, "on_each_pair's_order": {"agree": 1, "disagree": 0}, "mean_difference": 0.03, "mean_absolute_difference_as_percent_of_the_mean_size": 0.8, "mean_absolute_difference_in_changes_between_members_as_percent_of_their_mean_size": 4.4}, "RPBE against r²SCAN+rVV10": {"on_each_member's_sign": {"agree": 2, "disagree": 0}, "on_each_pair's_order": {"agree": 1, "disagree": 0}, "mean_difference": -1.63, "mean_absolute_difference_as_percent_of_the_mean_size": 44.4, "mean_absolute_difference_in_changes_between_members_as_percent_of_their_mean_size": 1.1}}}, {"quantity": "the reaction energy, to the product in the gas, in eV", "methods_and_checks": ["Plane-wave PAW DFT on slabs in the DFT code, with no zero-point terms. A learned potential proposed the structures, r²SCAN+rVV10 converged them, and any other method is a single point on those. This sort of step hasn't been checked against measurements. In a related check of 14 measured bonds of H, O, Cl and I atoms to metals, r²SCAN+rVV10 overbound by a mean 12% (28% in the four with a halogen), where RPBE erred by 5%. The methods' agreement is therefore also counted without them."], "members": [{"member": "1", "note": "Its own record lists a doubt.", "r²SCAN+rVV10": 4.07, "rev-vdW-DF2": 4.03, "RPBE": 2.39}, {"member": "4", "note": "Its own record lists a doubt. One of its adsorbed product's ligands still sits in a hollow of the terrace.", "r²SCAN+rVV10": 2.71, "rev-vdW-DF2": 2.89, "RPBE": 1.17}], "agreement": {"margin": 0.03, "all methods but RPBE": {"on_each_member's_sign": {"agree": 2, "disagree": 0}, "on_each_pair's_order": {"agree": 1, "disagree": 0}}, "all methods": {"on_each_member's_sign": {"agree": 2, "disagree": 0}, "on_each_pair's_order": {"agree": 1, "disagree": 0}}, "rev-vdW-DF2 against r²SCAN+rVV10": {"on_each_member's_sign": {"agree": 2, "disagree": 0}, "on_each_pair's_order": {"agree": 1, "disagree": 0}, "mean_difference": 0.07, "mean_absolute_difference_as_percent_of_the_mean_size": 3.2, "mean_absolute_difference_in_changes_between_members_as_percent_of_their_mean_size": 16.2}, "RPBE against r²SCAN+rVV10": {"on_each_member's_sign": {"agree": 2, "disagree": 0}, "on_each_pair's_order": {"agree": 1, "disagree": 0}, "mean_difference": -1.61, "mean_absolute_difference_as_percent_of_the_mean_size": 47.5, "mean_absolute_difference_in_changes_between_members_as_percent_of_their_mean_size": 10.3}}}]}